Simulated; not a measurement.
{"formula": "Ru4ZnP2", "space_group": "Pnma", "property": "orbital make-up of the electronic states", "method": {"name": "r²SCAN, with Löwdin's projections of the states", "program": "our DFT code", "known_error": "In our tests on 61 crystals, our DFT code and VASP agreed within 0.05 eV on a centre and 1 point on a share nine times in ten, but another choice of orbitals often changes a share by 10 to 60% of itself, and typically moves a centre by 0.1 eV, or by 0.3 for an early metal's d and 0.7 for a metal's p."}, "notes": ["Our DFT code projects the states on free atoms' orbitals, made orthogonal by Löwdin's method, and our own script averages over energy, so counts and shares are approximate.", "A shell's centre is the mean energy of the middle 80% of its filled states, over all its element's atoms, and its marks are the means around their 10% and 90% points. Its count includes its share of the bonds, so a formally empty shell has one too.", "In our tests against measurement (in arXiv:1505.05245 and arXiv:2007.11150), r²SCAN put the d states of Zn and Cd 1.6 to 3.2 eV too high.", "Energies are from the Fermi level, and states are counted down to −12 eV, or −17 for Zn 3d and P 3p. A shell may have gaps between its marks, so its centre is a mean and needn't be a level. Weight in a distant band can pull a mark far out, and the centre too.", "Densities of states are of both spins, and are converged to about 5%, except beside narrow peaks and in dips. Those at the Fermi level are averaged over about 0.1 eV, so beside a steep edge they take in its tail.", "The rest of the states lies in shells that aren't named, such as most elements' outer s, or in no orbital, as between the atoms. Most metals' empty p shells aren't projected on, so their neighbours' counts and shares take in part of that weight."], "values": {"filled_shells": {"Ru 4d": {"electrons_per_atom": 7.4, "centre_eV": -3.17, "lower_mark_eV": -6.3, "upper_mark_eV": -1.0}, "Zn 3d": {"electrons_per_atom": 10.0, "centre_eV": -7.7, "lower_mark_eV": -8.0, "upper_mark_eV": -6.8}, "P 3p": {"electrons_per_atom": 3.3, "centre_eV": -6.03, "lower_mark_eV": -7.9, "upper_mark_eV": -3.2}}, "states_at_the_fermi_level_per_eV_per_atom": 0.17, "mean_states_per_eV_per_atom_in_ranges_from_the_fermi_level": {"−1.5 to 0 eV": 0.61, "−0.3 to 0 eV": 0.22, "0 to 0.3 eV": 0.62, "0 to 1.5 eV": 0.56}, "shares_at_the_fermi_level_percent": {"Ru 4d": 90, "P 3p": 4, "the rest": 6}, "states_at_the_fermi_level_per_eV_per_atom_of_its_element": {"Ru 4d": 0.27, "Zn 3d": 0.002, "P 3p": 0.024}}, "structure": {"cell": {"a": 16.379, "b": 3.823, "c": 5.956}, "sites": [["Ru", "4c", 0.0416, 0.25, 0.1337], ["Ru", "4c", 0.1761, 0.25, 0.7522], ["Ru", "4c", 0.1924, 0.25, 0.301], ["Ru", "4c", 0.4314, 0.25, 0.0259], ["Zn", "4c", 0.357, 0.25, 0.5303], ["P", "4c", 0.0341, 0.25, 0.7505], ["P", "4c", 0.287, 0.25, 0.0188]], "relaxed_in": "r²SCAN", "starting_structure": "a calculated one from the Alexandria database"}, "ground_state": {"method": "r²SCAN", "program": "our DFT code", "energy_above_hull_meV_per_atom": 0, "magnetic_order": "none"}, "notes_on_the_results": {"notes": ["Within 1.5 eV of the Fermi level the density of states, per eV and atom and averaged over about 0.1 eV, is highest (1.02) at −1.40 eV. Within 1.5 eV of the Fermi level it is lowest (0.15) at −0.05 eV."]}, "run_times": {"this_property": ["Our DFT code, r²SCAN single point with density of states (28 atoms, 162 k-points, 748-point k-mesh for the density of states): 3.3 min on 16 vCPUs (Intel Xeon)."]}}